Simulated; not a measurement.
{"capacitor": "A film of tetragonal (P4mm) PbTiO₃ (001), 16 cation planes thick, ending in TiO₂ below and PbO above, at the polar bulk's lattice, between Rh(001) electrodes", "model": "It's a periodic stack at 0 K, which starts as one domain with abrupt, coherent interfaces, though the search may move their outermost anions. One slab of the electrode joins the film's top to the next image's bottom, which shorts the capacitor. The cell's area is 15.0 Å², each plane has 1 of the film's cations, and the electrodes are strained onto it. All but three planes at each face of the film move sideways as one, so in its middle the octahedra can't tilt, nor the film polarise in its plane. Each electrode is centred on the fourfold axis of a simple perovskite's cell, and the stack is held to whatever symmetry it has.", "method": "Plane-wave PAW DFT in VASP 6.6.1 at 520 eV, with 9 irreducible k-points, Gaussian smearing of 0.15 eV and no spin. For each face the learned potential PET-MAD proposed structures, from the registries that keep a simple perovskite's fourfold axis, at one orientation of the electrode. Where it found several low ones, they were ranked by three DFT steps each, in a film of 9 cation planes whose middle was held as in the bulk. The whole stack's atoms and its third cell vector were then relaxed in r²SCAN+rVV10, with PET-MAD proposing the steps. Every other method is a single point on that structure. A barrier is the distance from the Fermi level to the film's band edge, extrapolated to its outermost cations along the straight line of the electrostatic potential at its middle's atoms, whose slope is the field. In a polar (001) fluorite that line is fitted with a tail from each face, which falls to 31% a plane, so its field is the one that the middle would have without the faces' distortions. r²SCAN+rVV10's edges are those of a crystal that repeats the film's middle, on a Γ-centred mesh and without spin–orbit coupling. Each other method's edges are those, moved by its difference from r²SCAN+rVV10 in the bulk. r²SCAN+rVV10, PBEsol, LDA and RPBE, whose gaps are too small, are each self-consistent in the whole stack, as is TASK, whose gap is wider. The values with HSE06's edges keep r²SCAN+rVV10's potential and Fermi level in the stack. HSE06's shift of the bulk's edges is calculated with the PAW file Pb_d, and everything else with Pb_d_GW. The polarisation is the Berry phase of the crystal that repeats the middle, and the displacement field adds the electrons' response to the film's field, by PBEsol's optical permittivity. A layer's offset is null where it lacks a fifth or more of the bulk's anions. A contact is a pair within 1.2 times the sum of its covalent radii, and isn't a bond where anions lie between two metals.", "known_errors": "These ideal interfaces miss our marks against measured ones, which are rough, oxidised and full of defects. Our 52 barriers with HSE06's edges are a mean of 0.6 eV (28%) off, counting three that we couldn't calculate as wholly wrong, and their changes between electrodes 0.47 eV (94%), with 71% of signs right. In GaN the Fermi level always came out too near the valence band, by up to 1.2 eV. In our own tests, HSE06 in the whole stack differed from its edges alone by a mean of 0.15 eV, and by up to 0.7 (25%). An electrode twice as thick moved two stacks' barriers by up to 0.07 eV (3%), and Quantum ESPRESSO matched VASP's PBEsol barriers to a mean of 0.01 eV (under 1%). The barriers' changes on switching also miss our mark. Eight are a mean of 0.7 eV (130%) from measured ones, which is worse than guessing no change. SrRuO₃'s screening length on BaTiO₃ is 2.1 and 3.4 times two measured ones. An electrode twice as thick moved two stacks' changes by 0.05 eV (14 and 10%). The four built-in voltages that we checked against measurements were a mean of 1.3 V (about 190%) off, and two had the wrong sign. These energies have no measured values to be checked against. Faces of nearly the same energy can have very different barriers, and the search can miss a lower one. Between HfO₂, Hf₀.₅Zr₀.₅O₂ and ZrO₂ on one electrode, beyond the usual shift between those films, 30% of the barriers differed by over 0.25 eV (14% of their mean), and the worst by 2.5 eV, which can reverse the change on switching. So such a difference may come from the face that was found, and not from the film or electrode.", "numerical_checks": {"polarised_upwards": "The relaxation took 7 DFT points, and left a largest force of 0.042 eV/Å. A single point with spin ended with moments of up to 0.45 µB, on Rh, and an energy 0.020 eV a cell lower. A finer k-mesh moves PBEsol's barriers by up to 0.016 eV (0.9% of its gap), and the voltage across the film from 0.024 to 0.014 V (by 42%). Spin moves r²SCAN+rVV10's barriers by up to 0.007 eV (0.4% of its gap), and the voltage across the film from -0.014 to -0.013 V.", "polarised_downwards": "The relaxation took 12 DFT points, and left a largest force of 0.012 eV/Å. A single point with spin kept some moments, but changed the energy by under 0.005 eV a cell, which is too little to tell whether the stack is magnetic. A finer k-mesh moves PBEsol's barriers by up to 0.083 eV (4.9% of its gap), and the voltage across the film from 1.108 to 1.030 V (by 7%)."}, "doubts": ["Some of these results are doubtful; see the notes after them."], "the_film's_bulk": {"lattice": "stress-free", "atoms_in_its_cell": 5, "that_cell's_r²SCAN+rVV10_edges_A": [3.879, 3.879, 4.179], "angles_deg": [90.0, 90.0, 90.0], "gaps_eV": {"r²SCAN+rVV10": 2.04, "PBEsol": 1.7, "LDA": 1.64, "RPBE": 1.78, "TASK": 2.55, "HSE06": 2.94}, "the_polar_phase's_r²SCAN+rVV10_polarisation_across_the_film_uC_per_cm2": 91.8, "its_PBEsol_optical_permittivity": 6.77}, "the_electrodes": {"crystal": "fcc Rh", "face": "Rh(001)", "r²SCAN+rVV10_bulk_a_b_c_A": [3.795, 3.795, 3.795], "principal_strains_to_fit_the_film_percent": [2.2, 2.2], "atomic_planes": 5, "atoms_in_its_first_plane": {"Rh": 2}}, "on_switching": {"about": "Each electrode keeps one registry in both polarities, but its bonding can change. The effective screening length is ε₀ times the barrier's change over the displacement field's, and is negative where that bonding outweighs the imperfect screening.", "the_bottom_electrode": {"electron_barrier_with_the_polarisation_pointing_away_less_towards_it_eV": {"the_methods_agree_in_sign": "yes", "PBEsol_on_a_finer_k-mesh": 0.99}}, "the_top_electrode": {"electron_barrier_with_the_polarisation_pointing_away_less_towards_it_eV": {"the_methods_agree_in_sign": "too close to tell"}}, "built-in_voltage_as_the_top's_electron_barrier_less_the_bottom's_interpolated_to_no_displacement_field_V": {"the_methods_agree_in_sign": "yes"}, "mean_of_the_two_electron_barriers_upwards_less_downwards_eV": {"r²SCAN+rVV10": 0.63, "PBEsol": 0.52, "LDA": 0.48, "RPBE": 0.54, "TASK": 0.7, "the_methods_agree_in_sign": "yes"}, "energy_polarised_upwards_less_downwards_J_per_m2": {"r²SCAN+rVV10": -0.85, "PBEsol": -0.74, "LDA": -0.24, "RPBE": -2.12, "the_methods_agree_in_sign": "yes", "PBEsol_on_a_finer_k-mesh": -0.71, "r²SCAN+rVV10_with_spin": -0.87}, "r²SCAN+rVV10_voltage_on_the_top_electrode_that_would_make_both_equally_stable_to_first_order_V": 0.56}, "polarised_upwards": {"outcome": "It stays polar, with 100% of the bulk's polarisation across its middle.", "between_the_outermost_cation_planes_A": 31.52, "barriers_at_the_bottom_and_top_eV": {"HSE06's edges on r²SCAN+rVV10's line-up": {"for_electrons": [1.43, 1.42], "for_holes": [1.5, 1.52]}, "r²SCAN+rVV10": {"for_electrons": [0.91, 0.89], "for_holes": [1.13, 1.15]}, "PBEsol": {"for_electrons": [0.7, 0.73], "for_holes": [0.99, 0.97]}, "LDA": {"for_electrons": [0.65, 0.66], "for_holes": [0.98, 0.98]}, "RPBE": {"for_electrons": [0.75, 0.74], "for_holes": [1.03, 1.04]}, "TASK": {"for_electrons": [1.11, 1.03], "for_holes": [1.44, 1.52]}, "PBEsol_on_a_finer_k-mesh": {"for_electrons": [0.72, 0.73], "for_holes": [0.97, 0.96]}, "r²SCAN+rVV10_with_spin": {"for_electrons": [0.91, 0.9], "for_holes": [1.13, 1.14]}}, "upward_field_in_the_film_MV_per_cm": {"r²SCAN+rVV10": 0.0, "PBEsol": 0.1, "LDA": 0.0, "RPBE": 0.0, "TASK": -0.2}, "r²SCAN+rVV10_in_the_middle": {"upward_polarisation_of_its_structure_at_no_field_uC_per_cm2": 91.5, "upward_displacement_field_uC_per_cm2": 91.5, "strain_across_the_film_percent": 0.0}, "r²SCAN+rVV10_cation_planes_from_the_bottom": {"height_A": [0.0, 2.23, 4.16, 6.4, 8.34, 10.58, 12.52, 14.75, 16.69, 18.93, 20.87, 23.11, 25.05, 27.3, 29.25, 31.52], "cations'_offset_above_their_layer's_anions_A": [0.32, 0.45, 0.34, 0.47, 0.34, 0.47, 0.34, 0.47, 0.34, 0.47, 0.34, 0.47, 0.34, 0.48, 0.35, 0.49], "that_offset_in_the_bulk_A": [0.34, 0.47, 0.34, 0.47, 0.34, 0.47, 0.34, 0.47, 0.34, 0.47, 0.34, 0.47, 0.34, 0.47, 0.34, 0.47], "states_at_the_Fermi_level_per_eV_and_cation": [0.089, 0.0041, 0.0015, 0.00017, 5.2e-05, 7.8e-06, 2.3e-06, 6.9e-07, 1.9e-06, 2.8e-06, 3.8e-05, 6e-05, 0.00088, 0.0024, 0.02, 0.093], "cations'_mean_Bader_charge_e": [2.21, 1.43, 2.29, 1.43, 2.29, 1.43, 2.29, 1.43, 2.29, 1.43, 2.29, 1.43, 2.29, 1.43, 2.28, 1.06]}, "r²SCAN+rVV10_interfaces": {"bottom": {"outermost_cations_to_the_electrode's_first_plane_A": 2.33, "that_plane's_buckling_A": 0.0, "outermost_non-metals'_heights_beyond_those_cations_A": {"O": [0.32, 0.32]}, "contacts_from_the_film_to_the_electrode": [{"pair": "O–Rh", "per_nm2": 13.3, "shortest_and_mean_A": [2.01, 2.01]}, {"pair": "Ti–Rh", "per_nm2": 26.6, "shortest_and_mean_A": [3.03, 3.03]}], "Bader_charge_of_the_electrode's_nearer_half_e_per_nm2": 2.1, "outermost_non-metals'_mean_Bader_charges_e": {"O": -1.11}, "search": "Of 4 structures relaxed on PET-MAD, no other was distinct and low enough to try in DFT."}, "top": {"outermost_cations_to_the_electrode's_first_plane_A": 2.61, "that_plane's_buckling_A": 0.08, "outermost_non-metals'_heights_beyond_those_cations_A": {"O": [-0.49]}, "contacts_from_the_film_to_the_electrode": [{"pair": "Pb–Rh", "per_nm2": 6.6, "shortest_and_mean_A": [2.65, 2.65]}], "Bader_charge_of_the_electrode's_nearer_half_e_per_nm2": -1.46, "outermost_non-metals'_mean_Bader_charges_e": {"O": -1.16}, "search": "PET-MAD relaxed 4 structures, and DFT tried 2. In J/m² over the chosen one, as the mean of both polarities, they had 0.00, 0.05 in r²SCAN+rVV10, roughly, and 0.00, 0.07 on PET-MAD."}}, "r²SCAN+rVV10_structure": {"formula": "Ti8O24Pb8Rh10", "cell_A": [[3.879, 0.0, 0.0], [0.0, 3.879, 0.0], [0.0, 1.939, 43.797]], "atoms_x_y_z_A": "Rh 1.94 1.94 -4.16; Rh 0.00 0.00 -4.12; Rh 1.94 0.00 -2.33; Rh 0.00 1.94 -2.33; O 1.94 0.00 -0.32; O 0.00 1.94 -0.32; Ti 1.94 1.94 0.00; O 1.94 1.94 1.77; Pb 0.00 0.00 2.23; O 1.94 0.00 3.82; O 0.00 1.94 3.82; Ti 1.94 1.94 4.16; O 1.94 1.94 5.93; Pb 0.00 0.00 6.40; O 1.94 0.00 8.00; O 0.00 1.94 8.00; Ti 1.94 1.94 8.34; O 1.94 1.94 10.11; Pb 0.00 0.00 10.58; O 1.94 0.00 12.17; O 0.00 1.94 12.17; Ti 1.94 1.94 12.52; O 1.94 1.94 14.28; Pb 0.00 0.00 14.75; O 1.94 0.00 16.35; O 0.00 1.94 16.35; Ti 1.94 1.94 16.69; O 1.94 1.94 18.46; Pb 0.00 0.00 18.93; O 1.94 0.00 20.53; O 0.00 1.94 20.53; Ti 1.94 1.94 20.87; O 1.94 1.94 22.64; Pb 0.00 0.00 23.11; O 1.94 0.00 24.71; O 0.00 1.94 24.71; Ti 1.94 1.94 25.05; O 1.94 1.94 26.82; Pb 0.00 0.00 27.30; O 1.94 0.00 28.90; O 0.00 1.94 28.90; Ti 1.94 1.94 29.25; O 1.94 1.94 31.03; Pb 0.00 0.00 31.52; Rh 1.94 1.94 34.09; Rh 0.00 0.00 34.17; Rh 1.94 0.00 35.90; Rh 0.00 1.94 35.90; Rh 1.94 1.94 37.78; Rh 0.00 0.00 37.79"}}, "polarised_downwards": {"outcome": "It stays polar, with 69% of the bulk's polarisation across its middle.", "between_the_outermost_cation_planes_A": 30.1, "barriers_at_the_bottom_and_top_eV": {"HSE06's edges on r²SCAN+rVV10's line-up": {"for_electrons": [1.43], "for_holes": [1.43]}, "r²SCAN+rVV10": {"for_electrons": [-0.36, 0.91], "for_holes": [2.32, 1.06]}, "PBEsol": {"for_electrons": [-0.36, 0.75], "for_holes": [1.98, 0.87]}, "LDA": {"for_electrons": [-0.36, 0.71], "for_holes": [1.92, 0.86]}, "RPBE": {"for_electrons": [-0.35, 0.78], "for_holes": [2.06, 0.92]}, "TASK": {"for_electrons": [-0.36, 1.1], "for_holes": [2.84, 1.37]}, "PBEsol_on_a_finer_k-mesh": {"for_electrons": [-0.27, 0.76], "for_holes": [1.89, 0.86]}}, "r²SCAN+rVV10_in_the_middle": {"upward_polarisation_of_its_structure_at_no_field_uC_per_cm2": -63.2, "upward_displacement_field_uC_per_cm2": -60.7, "strain_across_the_film_percent": -3.1}, "r²SCAN+rVV10_cation_planes_from_the_bottom": {"height_A": [0.0, 1.89, 3.98, 5.91, 8.01, 9.95, 12.06, 14.0, 16.11, 18.05, 20.16, 22.1, 24.21, 26.15, 28.28, 30.1], "cations'_offset_above_their_layer's_anions_A": [-0.21, -0.25, -0.22, -0.28, -0.23, -0.28, -0.23, -0.28, -0.23, -0.28, -0.23, -0.28, -0.23, -0.3, -0.19, -0.37], "that_offset_in_the_bulk_A": [-0.34, -0.47, -0.34, -0.47, -0.34, -0.47, -0.34, -0.47, -0.34, -0.47, -0.34, -0.47, -0.34, -0.47, -0.34, -0.47], "states_at_the_Fermi_level_per_eV_and_cation": [0.14, 0.028, 0.3, 0.003, 0.051, 0.00053, 0.00067, 6e-05, 3.7e-05, 8.9e-05, 0.00022, 0.0008, 0.0029, 0.011, 0.053, 0.18], "cations'_mean_Bader_charge_e": [2.03, 1.43, 2.3, 1.43, 2.31, 1.43, 2.31, 1.44, 2.31, 1.44, 2.31, 1.44, 2.31, 1.43, 2.3, 1.36]}, "r²SCAN+rVV10_interfaces": {"bottom": {"outermost_cations_to_the_electrode's_first_plane_A": 1.9, "that_plane's_buckling_A": 0.01, "outermost_non-metals'_heights_beyond_those_cations_A": {"O": [-0.21, -0.2]}, "contacts_from_the_film_to_the_electrode": [{"pair": "O–Rh", "per_nm2": 13.3, "shortest_and_mean_A": [2.11, 2.11]}, {"pair": "Ti–Rh", "per_nm2": 26.6, "shortest_and_mean_A": [2.72, 2.72]}], "Bader_charge_of_the_electrode's_nearer_half_e_per_nm2": -0.3, "outermost_non-metals'_mean_Bader_charges_e": {"O": -1.18}, "search": "Of 4 structures relaxed on PET-MAD, no other was distinct and low enough to try in DFT."}, "top": {"outermost_cations_to_the_electrode's_first_plane_A": 2.52, "that_plane's_buckling_A": 0.27, "outermost_non-metals'_heights_beyond_those_cations_A": {"O": [0.37]}, "contacts_from_the_film_to_the_electrode": [{"pair": "O–Rh", "per_nm2": 6.6, "shortest_and_mean_A": [2.01, 2.01]}, {"pair": "Pb–Rh", "per_nm2": 6.6, "shortest_and_mean_A": [2.66, 2.66]}], "Bader_charge_of_the_electrode's_nearer_half_e_per_nm2": 1.05, "outermost_non-metals'_mean_Bader_charges_e": {"O": -1.14}, "search": "PET-MAD relaxed 4 structures, and DFT tried 2. In J/m² over the chosen one, as the mean of both polarities, they had 0.00, 0.05 in r²SCAN+rVV10, roughly, and 0.00, 0.07 on PET-MAD."}}, "r²SCAN+rVV10_structure": {"formula": "Pb8O24Ti8Rh10", "cell_A": [[3.879, 0.0, 0.0], [0.0, 3.879, 0.0], [0.0, 1.939, 41.956]], "atoms_x_y_z_A": "Rh 1.94 0.00 -5.63; Rh 0.00 1.94 -5.62; Rh 1.94 1.94 -3.80; Rh 0.00 0.00 -3.75; Rh 0.00 1.94 -1.91; Rh 1.94 0.00 -1.90; Ti 1.94 1.94 0.00; O 0.00 1.94 0.20; O 1.94 0.00 0.21; Pb 0.00 0.00 1.89; O 1.94 1.94 2.14; Ti 1.94 1.94 3.98; O 1.94 0.00 4.20; O 0.00 1.94 4.20; Pb 0.00 0.00 5.91; O 1.94 1.94 6.18; Ti 1.94 1.94 8.01; O 1.94 0.00 8.24; O 0.00 1.94 8.24; Pb 0.00 0.00 9.95; O 1.94 1.94 10.23; Ti 1.94 1.94 12.06; O 1.94 0.00 12.29; O 0.00 1.94 12.29; Pb 0.00 0.00 14.00; O 1.94 1.94 14.29; Ti 1.94 1.94 16.11; O 1.94 0.00 16.34; O 0.00 1.94 16.34; Pb 0.00 0.00 18.05; O 1.94 1.94 18.33; Ti 1.94 1.94 20.16; O 1.94 0.00 20.39; O 0.00 1.94 20.39; Pb 0.00 0.00 22.10; O 1.94 1.94 22.39; Ti 1.94 1.94 24.21; O 1.94 0.00 24.44; O 0.00 1.94 24.44; Pb 0.00 0.00 26.15; O 1.94 1.94 26.44; Ti 1.94 1.94 28.28; O 1.94 0.00 28.47; O 0.00 1.94 28.47; Pb 0.00 0.00 30.10; O 1.94 1.94 30.48; Rh 1.94 1.94 32.49; Rh 0.00 0.00 32.76; Rh 0.00 1.94 34.46; Rh 1.94 0.00 34.47"}}, "notes_on_the_results": {"doubts": ["With the film polarised downwards, in r²SCAN+rVV10 a band edge at a face is past the Fermi level, so carriers have spilled into the film. "]}, "run_times": ["r²SCAN+rVV10 relaxation of the film's bulk crystal in VASP (5 atoms): 538 s on 32 vCPUs (AMD EPYC).", "r²SCAN+rVV10, PBEsol, LDA, RPBE, TASK band edges of the film's bulk crystal in VASP (5 atoms): 48 s on 32 vCPUs (AMD EPYC).", "r²SCAN+rVV10, HSE06 band edges of the film's bulk crystal in VASP (5 atoms): 689 s on 32 vCPUs (AMD EPYC).", "r²SCAN+rVV10 Berry phases and PBEsol optical permittivity of the film's bulk crystal in VASP (5 atoms): 880 s on 32 vCPUs (AMD EPYC).", "r²SCAN+rVV10 relaxation of an electrode's bulk crystal in VASP (4 atoms): 387 s on 16 vCPUs (AMD EPYC).", "search for an interface's structure with the learned potential PET-MAD, 4 runs (27 to 28 atoms): 25 to 33 s each on 8 vCPUs (AMD EPYC, Intel Xeon).", "first relaxation of a capacitor with the learned potential PET-MAD, 4 runs (32 to 50 atoms): 10 to 16 s each on 8 vCPUs (AMD EPYC, Intel Xeon).", "r²SCAN+rVV10 relaxation of a capacitor in VASP, with steps from PET-MAD, 5 runs (32 to 50 atoms): 399 to 2,174 s each on 32 vCPUs (AMD EPYC, Intel Xeon).", "r²SCAN+rVV10 single point of a capacitor in VASP, with Bader charges by critic2, 3 runs (50 atoms): 474 to 524 s each on 32 vCPUs (AMD EPYC, Intel Xeon).", "PBEsol, LDA, RPBE single points of a capacitor in VASP, 2 runs (50 atoms): 496 to 498 s each on 32 vCPUs (AMD EPYC, Intel Xeon).", "PBEsol single point of a capacitor in VASP, 2 runs (50 atoms): 659 to 824 s each on 32 vCPUs (AMD EPYC, Intel Xeon).", "r²SCAN+rVV10 single point of a capacitor with spin in VASP, 2 runs (50 atoms): 997 to 1,101 s each on 32 vCPUs (AMD EPYC).", "TASK single point of a capacitor in VASP, 2 runs (50 atoms): 444 to 619 s each on 32 vCPUs (AMD EPYC, Intel Xeon).", "r²SCAN+rVV10 band edges and Berry phase of a crystal that repeats the film's middle in VASP, 2 runs (5 atoms): 109 to 145 s each on 32 vCPUs (AMD EPYC, Intel Xeon)."]}